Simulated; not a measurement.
{"formula": "Mg2Pd2CuZn5", "space_group": "P4/mbm", "property": "Bader charges", "method": {"name": "r²SCAN, with Bader's analysis of the density", "program": "our DFT code", "known_error": "In our tests on over 100 crystals, our DFT code's and VASP's mean charges of an element differed by 0.01 e in the median, and by about 0.3 e at most, in perchlorates, where our DFT code's match a calculation with all the electrons."}, "notes": ["Sites are numbered by element in the order of the structure's list, and are given only where an element's atoms differ by 0.05 e or more.", "A Bader charge is not an oxidation state: in a salt it's usually smaller, and in an alloy it also counts how the atoms share the space.", "Our own script averages the atoms' charges, and gives any maximum of the density on a bond between two like atoms of a non-metal or metalloid to those atoms.", "Electrons between the atoms, as in an electride, count as an atom's unless the density has a maximum there."], "values": {"mean_charges_e": {"Mg": 1.58, "Pd": -1.31, "Cu": -0.16, "Zn": -0.08}, "charges_of_unlike_sites_e": {"Zn1": 0.02, "Zn2": -0.1}, "mean_basin_volumes_Å3": {"Mg": 6.3, "Pd": 22.4, "Cu": 15.9, "Zn": 16.5}}, "structure": {"cell": {"a": 8.981, "c": 3.864}, "sites": [["Mg", "4g", 0.1716, 0.6716, 0], ["Pd", "4g", 0.3748, 0.8748, 0], ["Cu", "2a", 0, 0, 0], ["Zn", "2c", 0, 0.5, 0.5], ["Zn", "8j", 0.0699, 0.1918, 0.5]], "relaxed_in": "r²SCAN", "starting_structure": "a calculated one from the Alexandria database"}, "ground_state": {"method": "r²SCAN", "program": "our DFT code", "energy_above_hull_meV_per_atom": 107, "magnetic_order": "none"}, "run_times": {"this_property": ["Our DFT code, r²SCAN single point with Bader charges (20 atoms, 288 k-points): 30 s on 16 vCPUs (Intel Xeon)."]}}